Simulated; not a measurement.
{"formula": "AgInSe2", "space_group": "I-42d", "property": "an insulator's optical gap, which is its quasiparticle gap less the exciton's binding", "method": {"name": "G₀W₀ with the Wannier–Mott model, starting from the crystal as relaxed in r²SCAN+rVV10", "program": "dft", "as_run": ["Optical gap by G₀W₀, with the Wannier–Mott model in place of the Bethe–Salpeter equation, in the DFT code, from r²SCAN's states on its structure from r²SCAN+rVV10. Spin–orbit coupling, phonons and the ions' screening are left out."], "by_quantity": ["optical gap: G₀W₀ and the Wannier–Mott model, for the lowest exciton, which may be dark or indirect; with the binding by the Wannier–Mott model"], "in_general": "The lowest singlet exciton's binding energy is taken off G₀W₀'s gap from r²SCAN. Spin–orbit coupling, phonons and the ions' screening are left out. The result missed 45 measured optical gaps above 3 eV by 0.4 eV on average, against HSE06's 0.8. It averaged 0.3 eV too low above 5 eV. Those tests extrapolated the basis, where this calculation takes the DFT code's correction for it, and their errors needn't hold where compact d or f levels form a band edge. The DFT code calculates the quasiparticle levels and solves the equation. Our own scripts extrapolate both in k-points, apply the DFT code's correction for the incomplete basis, subtract the binding from the gap, and use the Wannier–Mott formula for an exciton that is too wide.", "caveats": ["No parameter was fitted to measurement, but r²SCAN is G₀W₀'s usual start here because it came nearest to measured gaps in tests, which may have included this crystal."]}, "notes": ["Optical gap by G₀W₀, with the Wannier–Mott model in place of the Bethe–Salpeter equation, in the DFT code, from r²SCAN's states on its structure from r²SCAN+rVV10. Spin–orbit coupling, phonons and the ions' screening are left out."], "caution": "Some of these results are doubtful; see the notes after them.", "values": {"optical_gap_by_G₀W₀_and_the_Wannier–Mott_model_in_eV": "1.08 (with the binding by the Wannier–Mott model)", "energy_of_the_lowest_direct_exciton_by_G₀W₀_and_the_Wannier–Mott_model_in_eV": 1.08, "excess_of_the_least_direct_gap_over_the_band_gap_by_G₀W₀_before_the_exciton_in_eV": 0, "binding_energy_of_the_exciton_that_the_optical_gap_counts_in_eV": "0.01 (by the Wannier–Mott model)", "band_gap_by_G₀W₀_before_the_exciton_in_eV": 1.09, "is_found_to_have_a_dark_or_weak_lowest_exciton_with_no_bright_line_within_0.4_eV_(counted_as_no_if_its_brightness_isn't_calculated)": false}, "structure": {"cell": {"a": 6.124, "c": 11.774}, "sites": [["Ag", "4a", 0, 0, 0], ["In", "4b", 0, 0, 0.5], ["Se", "8d", 0.2556, 0.25, 0.125]], "relaxed_in": "r²SCAN+rVV10", "starting_structure": "a measured one from the Crystallography Open Database"}, "notes_on_the_results": {"notes": ["Band gap by G₀W₀: 1.09 eV, direct, at Γ.", "The bands' curvature at r²SCAN's least direct gap suggests an exciton with a radius of 98 Å, too wide for the equation's k-meshes, so the equation wasn't tried. The Wannier–Mott model stands in, with r²SCAN's masses and an electronic permittivity of 8.45 by perturbation theory. It gives a binding energy of 0.01 eV. The exciton's brightness isn't calculated.", "Optical gap: 1.08 eV, with a numerical error of about 0.26 eV. That error's share from the basis isn't measured for this crystal, but is taken as 40% of G₀W₀'s correction for it, and at least 0.25 eV.", "The compact d levels of Ag converge very slowly with the basis in GW, so where they form a band edge, the gap rests on the DFT code's correction for that basis, and may be off by a few tenths of an eV. Spin–orbit coupling narrows r²SCAN's gap by 0.04 eV, which isn't included."], "on_the_method": {"caveats": ["The bands' curvature at r²SCAN's least direct gap suggests an exciton with a radius of 98 Å, too wide for the equation's k-meshes, so the equation wasn't tried. The Wannier–Mott model stands in, with r²SCAN's masses and an electronic permittivity of 8.45 by perturbation theory. It gives a binding energy of 0.01 eV.", "The compact d levels of Ag converge very slowly with the basis in GW, so where they form a band edge, the gap rests on the DFT code's correction for that basis, and may be off by a few tenths of an eV."], "uncertainty_of_the_calculation": {"optical gap": "0.26 eV"}}}, "run_times": {"this_calculation": ["G₀W₀@r²SCAN quasiparticle energies with their ground state (8 atoms, 32 k-points, 565 bands, 100 eV screening cutoff): 9.0 min on 4 vCPUs (Intel Xeon).", "G₀W₀@r²SCAN quasiparticle energies with their ground state (8 atoms, 4×4×4 k-mesh, 565 bands, 100 eV screening cutoff): 5.1 min on 16 vCPUs (AMD EPYC).", "G₀W₀@r²SCAN quasiparticle energies with their ground state (8 atoms, 128 k-points, 565 bands, 100 eV screening cutoff): 28 min on 60 vCPUs (AMD EPYC).", "r²SCAN+rVV10 single point with band energies, 2 runs (8 atoms, 5×5×5 k-mesh): 26 s (bands at 9 k-points) and 29 s (bands at 10 k-points) on 4 vCPUs (Intel Xeon).", "G₀W₀@r²SCAN quasiparticle energies without the basis correction, with their ground state (8 atoms, 128 k-points, 565 bands, 100 eV screening cutoff): 61 s on 16 vCPUs (Intel Xeon).", "G₀W₀@r²SCAN quasiparticle energies with the basis correction, with their ground state (8 atoms, 128 k-points, 354 bands, 100 eV screening cutoff): 67 s on 16 vCPUs (Intel Xeon).", "r²SCAN single point, 2 runs (8 atoms): 12 s (75 k-points) and 18 s (200 k-points) on 4 vCPUs (AMD EPYC).", "r²SCAN single point with band energies, 4 runs (8 atoms): from 8 s (5×5×5 k-mesh, bands at 3 k-points) to 47 s (200 k-points, bands at 53 k-points) on 4 vCPUs, summing to 1.9 min.", "r²SCAN DFPT permittivity and Born charges with their ground state (8 atoms, 392 k-points, 896-point k-mesh for the field's response in a reduced basis): 7.2 min on 16 vCPUs (AMD EPYC).", "r²SCAN+SOC single point with band energies (8 atoms, 75 k-points, with a search for the band edges over many further k-points): 54 s on 16 vCPUs (AMD EPYC).", "Together these used 32 vCPU-hours."]}}